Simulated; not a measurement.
{"formula": "CsPdHg3", "space_group": "Pm-3m", "property": "relaxed structure and formation energy", "method": {"name": "r²SCAN", "program": "our DFT code", "known_error": "On alloys and other crystals with few anions or none in our tests, it missed measured formation enthalpies by 0.05 eV per atom and volumes by 1.5% on average. Its competing phases and elements may have used any of our builds. Put on one zero, their energies agreed within 0.13 meV per atom in nine of ten, but about one magnetic run in fifty ended in another state."}, "notes": ["A learned potential took the relaxation's first steps, and DFT finished it. No distortion of lower symmetry was looked for, except any that an order of spins or orbitals brings, so the crystal may be unstable against one.", "The values with spin–orbit coupling rest on a further run, with no atom moved. All the others leave it out. In our tests on six compounds, our DFT code and VASP differed by 0.01 eV per atom on average in the coupling's effect on the formation energy.", "The hull is built from a list of measured and predicted phases of these elements, in the same method. Most of those were relaxed by a learned potential and then loosely by DFT, which in a few left the potential's cell as it was.", "In our tests the cohesive energies of 22 transition metals missed by 0.4 eV per atom on average, and a compound carries its elements' errors in proportion.", "The states at the Fermi level are averaged over about 0.1 eV.", "Our list of phases has no other structure of this formula, so none was compared."], "values": {"formation_energy_eV_per_atom": -0.32, "energy_above_hull_meV_per_atom": 0, "cohesive_energy_eV_per_atom": 1.55, "band_gap_eV": 0.0, "states_at_fermi_level_per_eV_per_atom": 0.36, "unenhanced_sommerfeld_coefficient_mJ_per_K2_per_mol_of_atoms": 0.84, "density_g_per_cm3": 8.94, "volume_Å3_per_atom": 31.25, "magnetic_order": "none", "formation_energy_with_spin_orbit_eV_per_atom": -0.334, "band_gap_with_spin_orbit_eV": 0.0, "states_at_fermi_level_with_spin_orbit_per_eV_per_atom": 0.34, "dimensions_of_bonding": 3, "is_polar": false, "nearest_neighbours_Å": {"Pd–Hg": 2.69, "Cs–Hg": 3.81}, "neighbours": {"Cs": "12 Hg at 3.81 Å [cuboctahedron]", "Pd": "6 Hg at 2.69 Å [octahedron]", "Hg": "2 Pd at 2.69 Å (180° apart), 4 Cs at 3.81 Å and 8 Hg at 3.81 Å"}, "lowest_mixture_of_other_formulas": [{"formula": "CsPd2Hg3", "space_group": "Pnma", "share_of_atoms": 0.467, "formation_energy_eV_per_atom": -0.298, "structure_is_from": "our own calculations"}, {"formula": "Cs5Hg19", "space_group": "I4/m", "share_of_atoms": 0.267, "formation_energy_eV_per_atom": -0.252, "structure_is_from": "the Materials Project"}, {"formula": "Cs3Pd2Hg7", "space_group": "I4/mmm", "share_of_atoms": 0.267, "formation_energy_eV_per_atom": -0.297, "structure_is_from": "Alexandria"}], "energy_above_that_mixture_meV_per_atom": -34}, "structure": {"cell": {"a": 5.386}, "sites": [["Cs", "1a", 0, 0, 0], ["Pd", "1b", 0.5, 0.5, 0.5], ["Hg", "3c", 0, 0.5, 0.5]], "relaxed_in": "r²SCAN", "before_relaxation": {"source": "a calculated one from the Open Quantum Materials Database", "space_group": "Pm-3m", "cell": {"a": 5.473}, "sites": [["Cs", "1a", 0, 0, 0], ["Pd", "1b", 0.5, 0.5, 0.5], ["Hg", "3c", 0, 0.5, 0.5]]}}, "notes_on_the_results": {"notes": ["The formation energy is relative to bcc Cs, fcc Pd (ferromagnetic in r²SCAN, unlike the real metal; the moments lower that metal by about 10 meV per Pd atom) and solid Hg.", "The relaxed crystal is itself among the listed phases, one from OQMD.", "No lower state came from starting with parallel or opposed spins."]}, "run_times": {"relaxation_and_ground_state": ["The learned potential PET-MAD, first guess at the structure, which DFT may not use (5 atoms): 18 s on 4 vCPUs (AMD EPYC).", "Our DFT code, r²SCAN single point, 8 runs: from 6 s (5 atoms, 54 k-points, spin-polarised) to 21 s (10 atoms, 128 k-points, spin-polarised, light settings) on 4 vCPUs (Intel Xeon), summing to 88 s.", "Our DFT code, r²SCAN relaxation (5 atoms, 256 k-points, 2 steps): 8 s on 4 vCPUs (Intel Xeon).", "Our DFT code, r²SCAN single point with band energies (5 atoms, 250 k-points, bands at 68 k-points): 13 s on 4 vCPUs (Intel Xeon).", "Our DFT code, r²SCAN single point with density of states (5 atoms, 128 k-points, 1,024-point k-mesh for the density of states): 12 s on 4 vCPUs (Intel Xeon).", "Our DFT code, r²SCAN+SOC single point with density of states (5 atoms, 128 k-points, 1,024-point k-mesh for the density of states): 13 s on 16 vCPUs (Intel Xeon).", "Together these used 13 vCPU-minutes."]}}